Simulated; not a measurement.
{"formula": "Ba4ErRu3O12", "space_group": "Cm", "property": "orbital make-up of the electronic states", "method": {"name": "r²SCAN, with Löwdin's projections of the states", "program": "our DFT code", "known_error": "In our tests on 61 crystals, our DFT code and VASP agreed within 0.05 eV on a centre and 1 point on a share nine times in ten, but another choice of orbitals often changes a share by 10 to 60% of itself, and typically moves a centre by 0.1 eV, or by 0.3 for an early metal's d and 0.7 for a metal's p."}, "notes": ["Our DFT code projects the states on free atoms' orbitals, made orthogonal by Löwdin's method, and our own script averages over energy, so counts and shares are approximate.", "A shell's centre is the mean energy of the middle 80% of its filled states, over all its element's atoms, and its marks are the means around their 10% and 90% points. Its count includes its share of the bonds, so a formally empty shell has one too.", "What a shell has below the lowest energy that is counted, as in the 2s bands of N, O and F, is left out, so its count can be short.", "Energies are from the valence-band top, and states are counted down to −12 eV, or −17 for Ba 5p. A shell may have gaps between its marks, so its centre is a mean and needn't be a level. Weight in a distant band can pull a mark far out, and the centre too.", "The shares of the highest filled and the lowest empty state are means over any states that are degenerate with them. Those within 0.3 eV can differ, since a flatter band nearby can outweigh that state.", "The rest of the states lies in shells that aren't named, such as most elements' outer s, or in no orbital, as between the atoms. Most metals' empty p shells aren't projected on, so their neighbours' counts and shares take in part of that weight.", "The empty d shell of Ba is projected on for the shares, and not for the counts.", "The d shells of Ba and Er are wide enough to take in part of the neighbours' states, so their weight in the filled states can be too high.", "These states are calculated without spin–orbit coupling, which would split Ba 5p.", "The remaining notes are on the crystal's structure and ground state.", "The crystal's structure is within 0.1 Å of space group C2/m.", "Er is calculated as trivalent, with its 4f electrons held in the core, so their moment and levels are left out. Its PAW file is pslibrary's, regenerated with an added f projector that was set by agreement with VASP.", "r²SCAN can choose the wrong magnetic order, or give one to a crystal that really has none."], "caution": "The crystal's structure or ground state is in some doubt; see the notes after the results.", "structure": {"cell": {"a": 10.201, "b": 5.865, "c": 10.196, "beta": 108.93}, "sites": [["Ba", "2a", 0, 0, 0], ["Ba", "2a", 0.1566, 0, 0.4639], ["Ba", "2a", 0.414, 0, 0.2439], ["Ba", "2a", 0.5737, 0, 0.7112], ["Er", "2a", 0.2865, 0, 0.8553], ["Ru", "2a", 0.6971, 0, 0.0945], ["Ru", "2a", 0.7857, 0, 0.3538], ["Ru", "2a", 0.876, 0, 0.6158], ["O", "2a", 0.0717, 0, 0.7168], ["O", "2a", 0.5009, 0, 0.9944], ["O", "2a", 0.6767, 0, 0.4904], ["O", "2a", 0.8966, 0, 0.2194], ["O", "4b", 0.1664, 0.2639, 0.2295], ["O", "4b", 0.2341, 0.2632, 0.9808], ["O", "4b", 0.339, 0.263, 0.7287], ["O", "4b", 0.4078, 0.2695, 0.4801]], "relaxed_in": "r²SCAN", "starting_structure": "a calculated one from the Materials Project"}, "values": {"filled_shells": {"Ba 5p": {"electrons_per_atom": 5.9, "centre_eV": -12.3, "lower_mark_eV": -12.6, "upper_mark_eV": -11.5}, "Er 5d": {"electrons_per_atom": 1.3, "centre_eV": -4.01, "lower_mark_eV": -6.3, "upper_mark_eV": -1.9}, "Ru 4d": {"electrons_per_atom": 5.8, "centre_eV": -4.33, "lower_mark_eV": -6.6, "upper_mark_eV": -0.5}, "O 2p": {"electrons_per_atom": 5.0, "centre_eV": -3.67, "lower_mark_eV": -6.0, "upper_mark_eV": -1.8}}, "shares_within_0.3_eV_of_the_valence_band_top_percent": {"Ru 4d": 64, "O 2p": 32, "Ba 5d": 2, "the rest": 2}, "shares_within_0.3_eV_of_the_conduction_band_bottom_percent": {"Ru 4d": 66, "O 2p": 27, "Ba 5d": 3, "Er 5d": 2, "the rest": 2}, "shares_of_the_highest_filled_state_percent": {"Ru 4d": 62, "O 2p": 34, "Ba 5d": 2, "the rest": 2}, "shares_of_the_lowest_empty_state_percent": {"Ru 4d": 72, "O 2p": 21, "Er 5d": 3, "Ba 5d": 2, "the rest": 2}}, "ground_state": {"method": "r²SCAN", "program": "our DFT code", "energy_above_hull_meV_per_atom": 5, "magnetic_order_without_4f_moments": "antiferromagnetic", "kind_of_order_is_decided_in_this_method": false}, "notes_on_the_results": {"notes": ["The highest energy at which Ba 5p holds most of the states is −11.98 eV, and the next band begins 4.85 eV above that.", "The remaining notes are on the crystal's structure and ground state.", "The crystal's relaxation began in space group R-3m with 20 atoms in the primitive cell, and didn't keep that symmetry.", "The magnetic order is undecided, since the states that were compared may fill their orbitals differently.", "Without a U, the gap in r²SCAN of a compound with moments on an open d shell can be several times too narrow.", "The ground state leaves out spin–orbit coupling, which is strong on Ru, and can change or remove the moments, and with them the order and any gap."]}, "run_times": {"this_property": ["Our DFT code, r²SCAN single point with density of states, 2 runs (40 atoms, 45 k-points, 360-point k-mesh for the density of states, spin-polarised): 16 to 17 min each on 16 vCPUs (AMD EPYC).", "Of these, the runs added for the analysis of the shells (methods run: r²SCAN) used 4.2 vCPU-hours.", "Of these, the runs added for the analysis of the band edges (methods run: r²SCAN) used 4.5 vCPU-hours.", "A calculation may also rest on runs that weren't added for it."]}}